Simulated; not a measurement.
{"formula": "Pr2Be2GeO7", "space_group": "P-42_1m", "property": "infrared spectrum", "method": {"name": "r²SCAN, from the harmonic vibrations at Γ and the Born charges", "program": "our DFT code", "known_error": "In our tests of r²SCAN on 200 measured infrared and Raman lines of 41 crystals, half of the frequencies were within 1.6% and nine in ten within 7%, soft ones worst, but no intensity was compared with a measurement; none of those tests used our PAW files with 4f in the core."}, "notes": ["By symmetry, the optical modes are 10A1 + 7B1, seen in Raman spectra alone; 10B2 + 18E, seen in both Raman and infrared spectra; and 6A2, seen in neither.", "Only a few kinds of bond are examined in naming a mode's motion, so it may also stretch others.", "The lines are at their harmonic, transverse frequencies. Stability away from Γ wasn't calculated. Intensities are areas, averaged over directions and for a mole of the formula as it's written. A relative one has the largest as 100, and is null where symmetry forbids the line. Brackets give the direction of the field that is absorbed. Only the main shares of the kinetic energy are given.", "The remaining notes are on the crystal's structure and ground state.", "Pr is calculated as trivalent, with its 4f electrons held in the core, so their moment and levels are left out. Its PAW file is pslibrary's, regenerated with an added f projector that was set by agreement with VASP.", "Pr's filled 4f level can really lie above the anions' bands, and narrow the gap greatly.", "The gap in r²SCAN is usually too narrow, unless a real 4f level lies inside it."], "caution": "Some of these results are doubtful; see the notes after them.", "structure": {"cell": {"a": 7.627, "c": 4.925}, "sites": [["Pr", "4e", 0.1597, 0.6597, 0.4956], ["Be", "4e", 0.367, 0.867, 0.0392], ["Ge", "2a", 0, 0, 0], ["O", "2c", 0, 0.5, 0.8324], ["O", "4e", 0.3583, 0.8583, 0.7196], ["O", "8f", 0.0769, 0.1732, 0.7987]], "relaxed_in": "r²SCAN", "starting_structure": "a measured one from the Crystallography Open Database"}, "values": {"infrared_active_lines": 28, "strongest_line_cm-1": 537, "its_intensity_km_per_mol": 1510, "total_intensity_km_per_mol": 9291, "highest_polar_longitudinal_frequency_cm-1": 1005, "lines": [{"frequency_cm-1": 99, "symmetry": "E (⊥ c)", "relative_intensity": 1, "raman_active": true, "kinetic_energy": "Pr 84%"}, {"frequency_cm-1": 101, "symmetry": "B1", "relative_intensity": null, "raman_active": true, "kinetic_energy": "Pr 92%"}, {"frequency_cm-1": 118, "symmetry": "A1", "relative_intensity": null, "raman_active": true, "kinetic_energy": "Pr 99%"}, {"frequency_cm-1": 143, "symmetry": "E (⊥ c)", "relative_intensity": 2, "raman_active": true, "kinetic_energy": "Pr 69%, Ge 19%"}, {"frequency_cm-1": 144, "symmetry": "A2", "relative_intensity": null, "raman_active": false, "kinetic_energy": "Pr 92%"}, {"frequency_cm-1": 157, "symmetry": "A1", "relative_intensity": null, "raman_active": true, "kinetic_energy": "Pr 85%"}, {"frequency_cm-1": 178, "symmetry": "E (⊥ c)", "relative_intensity": 17, "raman_active": true, "kinetic_energy": "Pr 40%, Ge 33%, O 22%"}, {"frequency_cm-1": 180, "symmetry": "B1", "relative_intensity": null, "raman_active": true, "kinetic_energy": "Ge 67%, O 26%"}, {"frequency_cm-1": 196, "symmetry": "B2 (∥ c)", "relative_intensity": 16, "raman_active": true, "kinetic_energy": "Pr 47%, Ge 30%, O 23%"}, {"frequency_cm-1": 202, "symmetry": "E (⊥ c)", "relative_intensity": 4, "raman_active": true, "kinetic_energy": "Ge 40%, Pr 30%, O 28%"}, {"frequency_cm-1": 223, "symmetry": "B2 (∥ c)", "relative_intensity": 1, "raman_active": true, "kinetic_energy": "Pr 80%"}, {"frequency_cm-1": 237, "symmetry": "A2", "relative_intensity": null, "raman_active": false, "kinetic_energy": "O 82%"}, {"frequency_cm-1": 255, "symmetry": "B1", "relative_intensity": null, "raman_active": true, "kinetic_energy": "O 91%"}, {"frequency_cm-1": 257, "symmetry": "E (⊥ c)", "relative_intensity": 51, "raman_active": true, "kinetic_energy": "O 81%"}, {"frequency_cm-1": 280, "symmetry": "E (⊥ c)", "relative_intensity": 2, "raman_active": true, "kinetic_energy": "O 94%"}, {"frequency_cm-1": 287, "symmetry": "A1", "relative_intensity": null, "raman_active": true, "kinetic_energy": "O 82%"}, {"frequency_cm-1": 289, "symmetry": "E (⊥ c)", "relative_intensity": 21, "raman_active": true, "kinetic_energy": "O 87%"}, {"frequency_cm-1": 293, "symmetry": "A2", "relative_intensity": null, "raman_active": false, "kinetic_energy": "O 99%"}, {"frequency_cm-1": 303, "symmetry": "B2 (∥ c)", "relative_intensity": 42, "raman_active": true, "kinetic_energy": "O 58%, Ge 23%"}, {"frequency_cm-1": 313, "symmetry": "A1", "relative_intensity": null, "raman_active": true, "kinetic_energy": "O 88%"}, {"frequency_cm-1": 317, "symmetry": "E (⊥ c)", "relative_intensity": 3, "raman_active": true, "kinetic_energy": "O 75%, Ge 22%"}, {"frequency_cm-1": 331, "symmetry": "A1", "relative_intensity": null, "raman_active": true, "kinetic_energy": "O 95%"}, {"frequency_cm-1": 347, "symmetry": "E (⊥ c)", "relative_intensity": 51, "raman_active": true, "kinetic_energy": "O 78%"}, {"frequency_cm-1": 354, "symmetry": "B1", "relative_intensity": null, "raman_active": true, "kinetic_energy": "O 94%"}, {"frequency_cm-1": 383, "symmetry": "B2 (∥ c)", "relative_intensity": 4, "raman_active": true, "kinetic_energy": "O 94%"}, {"frequency_cm-1": 388, "symmetry": "E (⊥ c)", "relative_intensity": 3, "raman_active": true, "kinetic_energy": "O 89%"}, {"frequency_cm-1": 429, "symmetry": "A2", "relative_intensity": null, "raman_active": false, "kinetic_energy": "O 100%"}, {"frequency_cm-1": 433, "symmetry": "B2 (∥ c)", "relative_intensity": 0, "raman_active": true, "kinetic_energy": "O 88%"}, {"frequency_cm-1": 439, "symmetry": "E (⊥ c)", "relative_intensity": 3, "raman_active": true, "kinetic_energy": "O 77%, Be 17%"}, {"frequency_cm-1": 448, "symmetry": "B1", "relative_intensity": null, "raman_active": true, "kinetic_energy": "O 91%"}, {"frequency_cm-1": 457, "symmetry": "A1", "relative_intensity": null, "raman_active": true, "kinetic_energy": "O 99%"}, {"frequency_cm-1": 479, "symmetry": "B2 (∥ c)", "relative_intensity": 3, "raman_active": true, "kinetic_energy": "O 91%"}, {"frequency_cm-1": 489, "symmetry": "E (⊥ c)", "relative_intensity": 6, "raman_active": true, "kinetic_energy": "O 71%, Be 22%"}, {"frequency_cm-1": 537, "symmetry": "E (⊥ c)", "relative_intensity": 100, "raman_active": true, "kinetic_energy": "O 51%, Be 49%"}, {"frequency_cm-1": 541, "symmetry": "B1", "relative_intensity": null, "raman_active": true, "kinetic_energy": "Be 89%", "motion": "stretches Be–O"}, {"frequency_cm-1": 581, "symmetry": "A2", "relative_intensity": null, "raman_active": false, "kinetic_energy": "Be 76%, O 23%"}, {"frequency_cm-1": 610, "symmetry": "A1", "relative_intensity": null, "raman_active": true, "kinetic_energy": "O 92%"}, {"frequency_cm-1": 612, "symmetry": "B2 (∥ c)", "relative_intensity": 2, "raman_active": true, "kinetic_energy": "O 95%"}, {"frequency_cm-1": 617, "symmetry": "E (⊥ c)", "relative_intensity": 30, "raman_active": true, "kinetic_energy": "Be 51%, O 47%"}, {"frequency_cm-1": 721, "symmetry": "A1", "relative_intensity": null, "raman_active": true, "kinetic_energy": "Be 75%, O 25%", "motion": "stretches Be–O"}, {"frequency_cm-1": 731, "symmetry": "B1", "relative_intensity": null, "raman_active": true, "kinetic_energy": "O 85%"}, {"frequency_cm-1": 735, "symmetry": "E (⊥ c)", "relative_intensity": 55, "raman_active": true, "kinetic_energy": "O 70%, Be 22%", "motion": "stretches Be–O"}, {"frequency_cm-1": 743, "symmetry": "B2 (∥ c)", "relative_intensity": 25, "raman_active": true, "kinetic_energy": "Be 73%, O 26%", "motion": "stretches Be–O"}, {"frequency_cm-1": 743, "symmetry": "E (⊥ c)", "relative_intensity": 19, "raman_active": true, "kinetic_energy": "O 79%"}, {"frequency_cm-1": 778, "symmetry": "B2 (∥ c)", "relative_intensity": 28, "raman_active": true, "kinetic_energy": "O 78%"}, {"frequency_cm-1": 810, "symmetry": "A2", "relative_intensity": null, "raman_active": false, "kinetic_energy": "O 88%"}, {"frequency_cm-1": 813, "symmetry": "A1", "relative_intensity": null, "raman_active": true, "kinetic_energy": "O 88%"}, {"frequency_cm-1": 816, "symmetry": "E (⊥ c)", "relative_intensity": 1, "raman_active": true, "kinetic_energy": "O 57%, Be 36%"}, {"frequency_cm-1": 889, "symmetry": "A1", "relative_intensity": null, "raman_active": true, "kinetic_energy": "Be 83%, O 17%", "motion": "stretches Be–O"}, {"frequency_cm-1": 898, "symmetry": "B2 (∥ c)", "relative_intensity": 93, "raman_active": true, "kinetic_energy": "Be 84%, O 15%", "motion": "stretches Be–O"}, {"frequency_cm-1": 949, "symmetry": "E (⊥ c)", "relative_intensity": 32, "raman_active": true, "kinetic_energy": "Be 51%, O 48%", "motion": "stretches Be–O"}]}, "ground_state": {"method": "r²SCAN", "program": "our DFT code", "energy_above_hull_meV_per_atom": 0, "magnetic_order_without_4f_moments": "none"}, "notes_on_the_results": {"notes": ["The second strongest line, at 898 cm⁻¹, is 93% as strong as the strongest, so a small error could make them change places.", "The Born charges, as means over directions and each element's atoms, are 3.88 for Pr, 1.86 for Be, 3.41 for Ge and −2.13 for O. A line's dipole needn't follow from the mean Born charges, since their principal values run from −2.52 to −1.71 for O."]}, "run_times": {"this_property": ["Our DFT code, r²SCAN DFPT Γ-point phonons, permittivity and Born charges with their ground state (24 atoms, 45 k-points, 96-point k-mesh for the field's response in a reduced basis): 6.4 min on 16 vCPUs (AMD EPYC)."]}}